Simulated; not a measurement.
{"formula": "NiPd5As", "space_group": "P4/mmm", "property": "relaxed structure and formation energy", "method": {"name": "r²SCAN", "program": "dft", "known_error": "On magnetic metals in our tests, it missed measured formation enthalpies by 0.08 eV per atom and volumes by 2% on average. Its competing phases and elements may have used any of our builds. Put on one zero, their energies agreed within 0.13 meV per atom in nine of ten, but about one magnetic run in fifty ended in another state."}, "notes": ["A learned potential took the relaxation's first steps, and DFT finished it. No distortion of lower symmetry was looked for, except any that an order of spins or orbitals brings, so the crystal may be unstable against one.", "The hull is built from a list of measured and predicted phases of these elements, in the same method. Most of those were relaxed by a learned potential and then loosely by DFT, which in a few left the potential's cell as it was.", "In our tests the cohesive energies of 22 transition metals missed by 0.4 eV per atom on average, and a compound carries its elements' errors in proportion.", "The states at the Fermi level are averaged over about 0.1 eV.", "A label such as Pd1 counts that element's sites, in the structure's order.", "Our list of phases has no other structure of this formula, so none was compared.", "r²SCAN can give a metal moments that are too large, or that the real one lacks, and can choose the wrong order."], "caution": "Some of these results are doubtful; see the notes after them.", "structure": {"cell": {"a": 3.953, "c": 6.823}, "sites": [["Ni", "1a", 0, 0, 0], ["Pd", "1c", 0.5, 0.5, 0], ["Pd", "4i", 0, 0.5, 0.2777], ["As", "1d", 0.5, 0.5, 0.5]], "relaxed_in": "r²SCAN", "before_relaxation": {"source": "a calculated one from the Alexandria database", "space_group": "P4/mmm", "cell": {"a": 3.969, "c": 6.94}, "sites": [["Ni", "1a", 0, 0, 0], ["Pd", "1c", 0.5, 0.5, 0], ["Pd", "4i", 0, 0.5, 0.2785], ["As", "1d", 0.5, 0.5, 0.5]]}}, "values": {"formation_energy_eV_per_atom": -0.193, "energy_above_hull_meV_per_atom": 41, "cohesive_energy_eV_per_atom": 4.2, "band_gap_eV": 0.0, "states_at_fermi_level_per_eV_per_atom": 0.37, "unenhanced_sommerfeld_coefficient_mJ_per_K2_per_mol_of_atoms": 0.87, "density_g_per_cm3": 10.37, "volume_Å3_per_atom": 15.23, "magnetic_order": "antiferromagnetic", "kind_of_order_is_decided_in_this_method": true, "net_moment_μB_per_formula_unit": 0.0, "dimensions_of_bonding": 3, "is_polar": false, "nearest_neighbours_Å": {"Pd–As": 2.49, "Ni–Pd": 2.74, "Pd–Pd": 2.74}, "neighbours": {"Ni": "12 Pd (8 at 2.74 and 4 at 2.80 Å) [cuboctahedron]", "Pd1": "8 Pd at 2.74 Å and 4 Ni at 2.80 Å [cuboctahedron]", "Pd2": "2 As at 2.49 Å, 2 Ni at 2.74 Å and 7 Pd (2 at 2.74, 4 at 2.80 and 1 at 3.03 Å)", "As": "8 Pd at 2.49 Å [AsPd₈ cube]"}, "shortest_distances_of_other_pairs_Å": {"Ni–Ni": 3.95}, "lowest_mixture_of_other_formulas": [{"formula": "Pd5As", "space_group": "C2/m", "share_of_atoms": 0.857, "formation_energy_eV_per_atom": -0.273, "structure_is_from": "the Materials Project"}, {"formula": "Ni", "share_of_atoms": 0.143}], "energy_above_that_mixture_meV_per_atom": 41}, "notes_on_the_results": {"notes": ["The formation energy is relative to ferromagnetic fcc Ni, fcc Pd (ferromagnetic in r²SCAN, unlike the real metal; the moments lower that metal by about 10 meV per Pd atom) and black As (not its usual form).", "In its magnetic order, a distortion strains the crystal by up to 0.5% and shifts atoms by up to 0.02 Å, which is averaged out in the structure that is given."]}, "run_times": {"relaxation_and_ground_state": ["The learned potential PET-OMat, first guess at the structure, which DFT may not use (7 atoms): 10 s on 4 vCPUs (AMD EPYC).", "r²SCAN single point, 9 runs (spin-polarised): from 15 s (7 atoms, 96 k-points) to 1.9 min (7 atoms, 810 k-points) on 4 vCPUs, summing to 7.3 min.", "r²SCAN relaxation (7 atoms, 384 k-points, spin-polarised, 5 steps): 49 s on 16 vCPUs (AMD EPYC).", "r²SCAN single point, 3 runs (light settings): from 8 s (7 atoms, 294 k-points) to 51 s (14 atoms, 150 k-points, spin-polarised) on 4 vCPUs (Intel Xeon), summing to 88 s.", "r²SCAN single point, 3 runs (14 atoms, spin-polarised): from 14 s (192 k-points, light settings) to 30 s (420 k-points) on 16 vCPUs (AMD EPYC), summing to 71 s.", "r²SCAN relaxation, 2 runs (14 atoms, spin-polarised): 32 s (168 k-points, 5 steps) and 38 s (420 k-points, 4 steps) on 16 vCPUs.", "r²SCAN single point with band energies (14 atoms, 420 k-points, bands at 196 k-points, spin-polarised): 42 s on 16 vCPUs (AMD EPYC).", "Together these used 98 vCPU-minutes."]}}